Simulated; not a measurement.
{"formula": "Hf4RhCu3", "space_group": "Pmmm", "property": "electric field gradients and quadrupole couplings", "method": {"name": "r²SCAN", "program": "dft", "known_error": "In our tests on 74 crystals, none a known magnet or with a U, 83 quadrupole couplings lay typically 10% from the measured ones, but small ones can be far off, and in four salts with nearly degenerate d orbitals Fe's Mössbauer splittings were mostly 1.6 to 3 times too large."}, "notes": ["Spin–orbit coupling is left out, which can move the gradients at and beside Hf. In our tests it moved some heavy elements' by next to nothing, and Bi's in Bi₂Se₃ by over half.", "The gradients are those of the magnetic state, whose order, uneven filling of the orbitals or slight distortion can give a site a gradient or an asymmetry that the structure's symmetry forbids. An NQR line leaves out the hyperfine field of that order, which would split it."], "caution": "Some of these results are doubtful; see the notes after them.", "structure": {"cell": {"a": 3.268, "b": 4.544, "c": 9.066}, "sites": [["Hf", "1a", 0, 0, 0], ["Hf", "1c", 0, 0, 0.5], ["Hf", "2r", 0, 0.5, 0.2503], ["Rh", "1f", 0.5, 0.5, 0], ["Cu", "1h", 0.5, 0.5, 0.5], ["Cu", "2s", 0.5, 0, 0.2541]], "relaxed_in": "r²SCAN", "starting_structure": "a calculated one from the Alexandria database"}, "values": {"sites": null}, "ground_state": {"method": "r²SCAN", "program": "dft", "energy_above_hull_meV_per_atom": 65, "magnetic_order": "antiferromagnetic", "kind_of_order_is_decided_in_this_method": false}, "notes_on_the_results": {"notes": ["The gradients are for atoms at rest. Vzz is the tensor's principal value of largest size, in 10²¹ V/m², and η its asymmetry. C_Q is the size of eQVzz/h, for ⁶³Cu, which has spin 3/2 and Q = −220 mb (Stone, IAEA, INDC(NDS)-0833, 2021). A site's number counts its element's sites in the structure's order. None is given as a value, since a gradient at Cu didn't settle.", "The gradient at Cu1 didn't settle, since its Vzz of about −0.13 changes by 0.04 on a coarser mesh of k-points.", "At Cu2, Vzz = −0.94 along a and η = 0.16, so ⁶³Cu has C_Q = 5.00 MHz and its NQR line at 2.51 MHz.", "By Löwdin's projections, Cu2's d orbitals hold 9.64 electrons, and dxy + dx²−y² − (dxz + dyz)/2 − dz² is 0.00, with z along the axis of Vzz. These counts move charge from anions to cations, so they compare only between sites with like neighbours, and to about 0.03 electron. A positive imbalance makes Vzz more positive, but uneven p orbitals, which aren't counted, often outweigh it.", "Vzz at other sites: Hf1 +10.5, Hf2 +1.20 (with η = 0.86, so of unsure sign), Hf3 +4.38, Rh +2.06.", "At another element's site that isn't called unsure, a coarser mesh of k-points may change the gradient by up to a quarter, or by 0.04 × 10²¹ V/m² where it is small.", "The remaining notes are on the crystal's structure and ground state.", "The magnetic order is undecided, since the lowest states are too close to rank with confidence. DFT often gives a metal weak moments that the real one lacks, so this one's may not be real."]}, "run_times": {"this_property": ["r²SCAN single point with electric field gradients, 2 runs (16 atoms, spin-polarised): 4.5 min (308 k-points) and 5.7 min (720 k-points) on 16 vCPUs (Intel Xeon).", "r²SCAN single point (16 atoms, 308 k-points, spin-polarised): 2.1 min on 16 vCPUs (AMD EPYC).", "Together these used 3.3 vCPU-hours."]}}